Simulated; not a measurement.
{"formula": "Hf4Au2CN", "space_group": "P-3m1", "property": "plasma frequency and Fermi velocity", "method": {"name": "r²SCAN", "program": "The DFT code and BoltzTraP2 26.3.1", "known_error": "In our tests on 28 metals, its plasma frequencies missed the measured ones by 13% in the median and were mostly too high, most of all in the magnets Fe and FeSn, at 1.7 and 2.6 times the measured."}, "notes": ["BoltzTraP2 interpolated the bands from 492 irreducible k-points. The sums over the Fermi surface are at 300 K, without spin–orbit coupling. The plasma frequency is Drude's, unscreened. All electrons are taken to have one mean free path λ, which isn't calculated. Correlations that make electrons heavier are left out."], "values": {"plasma_frequency_eV": 3.34, "rms_fermi_velocity_1e5_m_per_s": 3.36, "resistivity_times_mean_free_path_1e-16_ohm_m2": 16.8, "lowest_plasma_frequency_eV": 1.97, "highest_plasma_frequency_eV": 3.85, "resistivity_times_mean_free_path_along_best_axis_1e-16_ohm_m2": 13.0, "resistivity_times_mean_free_path_along_worst_axis_1e-16_ohm_m2": 40.5}, "structure": {"cell": {"a": 3.263, "c": 13.975}, "sites": [["Hf", "2d", "1/3", "2/3", 0.0921], ["Hf", "2d", "1/3", "2/3", 0.4108], ["Au", "2d", "1/3", "2/3", 0.7477], ["C", "1a", 0, 0, 0], ["N", "1b", 0, 0, 0.5]], "relaxed_in": "r²SCAN", "starting_structure": "a calculated one from the Open Quantum Materials Database"}, "ground_state": {"method": "r²SCAN", "program": "dft", "energy_above_hull_meV_per_atom": 98, "magnetic_order": "none"}, "notes_on_the_results": {"notes": ["The plasma frequency is 3.85 eV in the ab plane and 1.97 along c, with a root mean square of 3.34. On their own k-mesh, these sums have 0.61 states per eV and atom at the Fermi level.", "The resistivity times λ is 13.0 × 10⁻¹⁶ Ω m² in the ab plane and 40.5 along c, with a harmonic mean of 16.8."]}, "run_times": {"this_property": ["r²SCAN single point with band energies (8 atoms, 432 k-points, bands at 88 k-points): 18 s on 4 vCPUs (Intel Xeon).", "r²SCAN single point with band energies, 4 runs (8 atoms, 432 k-points): from 8 s (bands at 198 k-points) to 28 s (bands at 320 k-points) on 16 vCPUs, summing to 59 s.", "BoltzTraP2, band interpolation and Boltzmann transport, 3 runs (8 atoms, 5 bands): from 4 s (88 irreducible k-points) to 5 s (198 irreducible k-points) on 4 vCPUs (AMD EPYC), summing to 13 s.", "Together these used 18 vCPU-minutes."]}}